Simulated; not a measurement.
{"subject": "Diffusion of one Ag adatom at a close-packed step of Ir(100)", "series": ["Adatoms at a close-packed step of Ir(100), in which the adatom changes", "Ag adatoms at a close-packed step of metals' fcc (100) faces, in which the substrate's metal changes"], "substrate": "The cell has Ir₈₀ and one adatom, in 10.84 × 12.42 Å at 84°, and is 23.5 Å high. It was cut from the fcc crystal (a = 3.834 Å in r²SCAN+rVV10), with close-packed rows along x, and its lowest 40 atoms are held. The slab is the vicinal (9 1 1) face, whose straight steps have no kinks and lie only four or five rows apart. The clean slab was relaxed in each semilocal method, also from one random shake, which found nothing lower by over 0.02 eV. No other reconstruction was tried, whatever the real face does.", "method": {"r²SCAN+rVV10": "Plane-wave PAW in the DFT code, with a cutoff of 570 eV (the middle of a smooth one), 3 × 3 k-points centred on Γ, Gaussian smearing of 0.15 eV extrapolated to zero, and a dipole correction. Sites and saddles were run without spin, unless a test of each found a lower magnetic state. Each site and saddle is converged to 0.03 eV/Å on DFT's own forces, and each saddle's DFT curvature along its path is negative or nearly zero, unless a doubt says otherwise. Forces had an SCF tolerance of 1e-6 eV an atom, which is looser than the default. Each energy had the default, and the program's search for lower electronic states.", "PBEsol": "Converged in the same way at its own lattice constant (-0.1%), with a cutoff of 420 eV. Its points began at r²SCAN+rVV10's, and it had no search of its own for other sites or paths.", "RPBE": "Converged in the same way at its own lattice constant (+1.4%), with a cutoff of 420 eV. Its points began at r²SCAN+rVV10's, and it had no search of its own for other sites or paths.", "search": "The learned potential PET-MAD-S v1.6.0, corrected to this case's 24 r²SCAN+rVV10 points, proposed the structures. From 25 unlike places it found 4 sites and traced 6 paths between sites, and 1 exchange with one surface atom, of which DFT followed the lowest if it came within about 0.6 eV of the hops. Every energy here is DFT's, but which sites a saddle joins, and the stability of each point in other directions, rest on that corrected potential. An exchange that DFT didn't follow can still end far below the adatom's lowest site.", "left_out": "The energies have no zero-point or thermal part, and no spin–orbit coupling. The cell is neutral, and the surface has no defects but those named."}, "known_errors": ["Against 5 measured barriers along steps, r²SCAN+rVV10's median error is 35% (0.27 eV), and against 10 measured Ehrlich–Schwoebel barriers it is 0.15 eV (120% of their mean size), with 0.68 eV the worst. PBEsol's are 39% and 136%, and RPBE's 30% and 98%. Always guessing the median measured value would err by 18% and 0.05 eV (44%), so both miss our marks. It was noticed afterwards that one measured descent probably counts from a trap at the step's brink. Counted so, r²SCAN+rVV10's median error falls to 0.10 eV (85%), which still misses. Real steps have kinks, at which descent can be easier. On flat faces, mostly of metals, r²SCAN+rVV10's barriers have a median error of 26% against 87 measurements, which misses our mark of 20%.", "Against 26 measured adsorption energies of metal atoms, nearly all on metals, r²SCAN+rVV10's median error is 26% (0.53 eV; always guessing the measured median gives 15%), and it binds too strongly in 21. That misses our mark of 10%.", "A harder search from other starts, begun on another potential, was made for 7 random cases of this sort (1 slower one had not ended, and may do worse). It changed none of 27 barriers by over 0.03 eV, and 1 more had a value in only one of the searches. Rearranged structures are only met by chance, and it met one over 0.1 eV below the usual search's lowest in none of those cases.", "In 4 random cases at steps, one more layer with a finer k-mesh and more vacuum changed barriers by a mean of 0.02 eV (4% of their mean size) and at most 0.05 eV, and adsorption energies by a mean of 0.01 eV (1% or less of their mean size) and at most 0.01 eV. It changed one case's Ehrlich–Schwoebel barriers by more, from +0.09 to -0.06 eV by a hop, and from -0.07 to -0.16 by exchange. Wider terraces weren't tried. "], "meanings": "An adsorption energy is from the clean slab and the free atom, and is negative where the atom binds. The terrace's hop runs along the step, between the first and second rows behind the edge's own. A barrier for descending counts from the lowest site at the brink, or from the terrace's if the brink has none. An Ehrlich–Schwoebel barrier is the descent's saddle less that of the terrace's hop. In an exchange the adatom takes the place of an atom of the edge, and pushes it out to the step's foot. Exchange on the terrace and along the foot isn't covered, though on some (100) faces it is the terrace's easier move.", "energies_eV": {"barrier for hopping on the terrace": {"r²SCAN+rVV10": 0.495, "PBEsol": 0.531, "RPBE": 0.375}, "barrier for hopping along the step's foot": {"r²SCAN+rVV10": 0.333, "PBEsol": 0.365, "RPBE": 0.25}, "barrier for descending by a hop": {"r²SCAN+rVV10": 0.724, "PBEsol": 0.727, "RPBE": 0.511}, "Ehrlich–Schwoebel barrier, by a hop": {"r²SCAN+rVV10": 0.23, "PBEsol": 0.173, "RPBE": 0.117}, "energy at the step's foot, from the terrace": {"r²SCAN+rVV10": -0.215, "PBEsol": -0.213, "RPBE": -0.093}, "adsorption energy at the step's foot": {"r²SCAN+rVV10": -3.746, "PBEsol": -3.637, "RPBE": -2.591}}, "agreement_between_methods": ["The barrier for hopping along the step's foot spans 0.115 eV among these 3 methods, or 36% of their mean size.", "The adsorption energy at the step's foot spans 1.155 eV among these 3 methods, or 35% of their mean size.", "They agree on the sign of each energy that more than one of them gives."], "rates_per_second": {"about": "At 25, 100, 250 and 400 °C, for crossing one copy of that saddle from the site that its barrier counts from, by transition-state theory with no tunnelling or recrossing. Every method takes r²SCAN+rVV10's prefactors, which treat the adatom alone, on a held slab, as a quantum harmonic oscillator. The prefactors haven't been checked against measurements, and an error of 0.1 eV in a barrier changes a rate 49-fold at 25 °C and 5.6-fold at 400 °C.", "hopping on the terrace": {"prefactor": "2.3e12, 2.3e12, 2.3e12, 2.3e12 (from vibrations of 2.4, 2.4 and 4.1 THz at the site, and 2.4 and 4.4 THz across the saddle)", "r²SCAN+rVV10": "1.0e4, 4.8e5, 3.9e7, 4.6e8", "PBEsol": "2.5e3, 1.6e5, 1.8e7, 2.4e8", "RPBE": "1.1e6, 2.0e7, 5.7e8, 3.6e9", "fastest_over_slowest": "4.3e2, 1.3e2, 32, 15"}, "hopping along the step's foot": {"prefactor": "2.9e12, 2.9e12, 2.9e12, 2.9e12 (from vibrations of 2.2, 3.0 and 3.9 THz at the site, and 2.1 and 4.2 THz across the saddle)", "r²SCAN+rVV10": "6.8e6, 9.2e7, 1.8e9, 9.3e9", "PBEsol": "2.0e6, 3.4e7, 8.8e8, 5.4e9", "RPBE": "1.7e8, 1.2e9, 1.1e10, 3.9e10", "fastest_over_slowest": "88, 36, 13, 7.3"}, "descending by a hop": {"prefactor": "2.5e12, 2.5e12, 2.5e12, 2.4e12 (from vibrations of 2.4, 2.5 and 4.1 THz at the site, and 2.3 and 4.3 THz across the saddle)", "r²SCAN+rVV10": "1.4e0, 4.1e2, 2.6e5, 9.3e6", "PBEsol": "1.3e0, 3.7e2, 2.4e5, 8.8e6", "RPBE": "5.7e3, 3.1e5, 2.9e7, 3.7e8", "fastest_over_slowest": "4.5e3, 8.3e2, 1.2e2, 41"}}, "sites_and_saddles_in_r²SCAN+rVV10": {"terrace site": {"nearest_neighbours_A": "3 Ir at 2.76, 1 Ir at 2.77", "distance_beyond_the_edge's_row_A": -4.03, "height_over_the_edge's_row_A": 2.05, "most_displaced_atom_of_the_slab": "Ir, by 0.03 Å", "adatom's_Bader_charge_e": 0.21, "adatom's_Hirshfeld_moment_muB": 0.0, "change_in_the_work_function_eV": -0.4, "atoms_around_the_adatom_A": "Ag 0.00 0.00 0.00; Ir 1.38 -1.06 -2.14; Ir -1.38 -1.06 -2.14; Ir -1.38 1.65 -1.74; Ir 1.38 1.65 -1.74; Ir 0.00 0.55 -3.74"}, "saddle on the terrace": {"energy_over_the_terrace_site_eV": 0.495, "nearest_neighbours_A": "1 Ir at 2.64, 1 Ir at 2.65", "distance_beyond_the_edge's_row_A": -4.02, "height_over_the_edge's_row_A": 2.32, "most_displaced_atom_of_the_slab": "Ir, by 0.04 Å", "adatom's_Bader_charge_e": 0.24, "adatom's_Hirshfeld_moment_muB": 0.0, "change_in_the_work_function_eV": -0.53, "adatom's_rough_share_of_the_motion_along_the_path": 0.99, "atoms_around_the_adatom_A": "Ag 0.00 0.00 0.00; Ir 0.00 -1.04 -2.43; Ir 0.00 1.70 -2.03; Ir 2.72 -1.01 -2.41; Ir -2.72 -1.01 -2.41; Ir -2.72 1.67 -2.02; Ir 2.72 1.67 -2.02"}, "site at the brink": {"energy_over_the_terrace_site_eV": 0.002, "nearest_neighbours_A": "2 Ir at 2.75, 2 Ir at 2.76", "distance_beyond_the_edge's_row_A": -1.3, "height_over_the_edge's_row_A": 2.0, "most_displaced_atom_of_the_slab": "Ir, by 0.04 Å", "adatom's_Bader_charge_e": 0.19, "adatom's_Hirshfeld_moment_muB": 0.0, "change_in_the_work_function_eV": -0.42, "atoms_around_the_adatom_A": "Ag 0.00 0.00 0.00; Ir -1.38 -1.09 -2.12; Ir 1.38 -1.09 -2.12; Ir -1.37 1.62 -1.77; Ir 1.38 1.62 -1.77; Ir 0.00 0.53 -3.73"}, "saddle of the descent by a hop": {"energy_over_the_terrace_site_eV": 0.725, "nearest_neighbours_A": "2 Ir at 2.64", "distance_beyond_the_edge's_row_A": 1.03, "height_over_the_edge's_row_A": 2.03, "most_displaced_atom_of_the_slab": "Ir, by 0.03 Å", "adatom's_Bader_charge_e": 0.2, "adatom's_Hirshfeld_moment_muB": 0.0, "change_in_the_work_function_eV": -0.56, "adatom's_rough_share_of_the_motion_along_the_path": 1.0, "atoms_around_the_adatom_A": "Ag 0.00 0.00 0.00; Ir 1.38 -0.68 -2.15; Ir -1.38 -0.68 -2.15; Ir 0.00 0.97 -3.59; Ir 1.36 -3.37 -2.51; Ir -1.36 -3.37 -2.51"}, "site at the step's foot": {"energy_over_the_terrace_site_eV": -0.215, "nearest_neighbours_A": "2 Ir at 2.78, 2 Ir at 2.79, 1 Ir at 2.84", "distance_beyond_the_edge's_row_A": 2.82, "height_over_the_edge's_row_A": 0.25, "most_displaced_atom_of_the_slab": "Ir, by 0.04 Å", "adatom's_Bader_charge_e": 0.23, "adatom's_Hirshfeld_moment_muB": 0.0, "change_in_the_work_function_eV": -0.22, "atoms_around_the_adatom_A": "Ag 0.00 0.00 0.00; Ir -1.38 -1.10 -2.15; Ir 1.38 -1.10 -2.15; Ir 1.37 1.59 -1.84; Ir -1.37 1.59 -1.84; Ir 0.00 -2.76 -0.67; Ir 0.00 0.53 -3.86; Ir -2.72 -2.75 -0.68; Ir 2.72 -2.76 -0.68"}, "saddle along the step's foot": {"energy_over_the_terrace_site_eV": 0.118, "nearest_neighbours_A": "1 Ir at 2.63, 1 Ir at 2.81, 1 Ir at 2.95, 1 Ir at 2.96", "distance_beyond_the_edge's_row_A": 2.59, "height_over_the_edge's_row_A": 0.57, "most_displaced_atom_of_the_slab": "Ir, by 0.10 Å", "adatom's_Bader_charge_e": 0.25, "adatom's_Hirshfeld_moment_muB": 0.0, "change_in_the_work_function_eV": -0.28, "adatom's_rough_share_of_the_motion_along_the_path": 1.0, "atoms_around_the_adatom_A": "Ag 0.00 0.00 0.00; Ir 0.00 -0.84 -2.50; Ir 0.00 1.86 -2.11; Ir -1.35 -2.45 -0.94; Ir 1.35 -2.45 -0.94; Ir -2.72 -0.80 -2.40; Ir 2.72 -0.80 -2.41; Ir -2.71 1.84 -2.12; Ir 2.71 1.84 -2.12"}}, "clean_surface": {"work_function_eV": {"r²SCAN+rVV10": 5.59, "PBEsol": 5.56, "RPBE": 5.28}}, "free_atom": {"moment_muB": {"r²SCAN+rVV10": 1.0, "PBEsol": 1.0, "RPBE": 1.0}}, "run_times": ["r²SCAN+rVV10 relaxation of a bulk metal in the DFT code (1 atoms): 12 s on 8 vCPUs (AMD EPYC).", "r²SCAN+rVV10 relaxation of a clean slab (80 atoms): 917 s on 16 vCPUs (AMD EPYC).", "search for sites and paths on the learned potential PET-MAD-S v1.6.0 (81 atoms): 324 s on 8 vCPUs (AMD EPYC).", "r²SCAN+rVV10 single points that steer the search in the DFT code, 5 runs (81 atoms): 11 to 23 s each on one H100.", "search for sites and paths on the learned potential PET-MAD-S v1.6.0, corrected to the DFT points so far, 4 runs (81 atoms): 118 to 362 s each on 8 vCPUs (AMD EPYC, Intel Xeon).", "r²SCAN+rVV10 points that settle a minimum, and its search for lower states, in the DFT code, 3 runs (81 atoms): 63 to 65 s each on one H100.", "r²SCAN+rVV10 points that settle a saddle, and its search for lower states, in the DFT code, 3 runs (81 atoms): 63 to 76 s each on one H100.", "r²SCAN+rVV10 single point of a clean slab, with the search for lower states, in the DFT code (80 atoms): 865 s on 16 vCPUs (AMD EPYC).", "r²SCAN+rVV10 states of a free atom in the DFT code (1 atoms): 38 s on 8 vCPUs (AMD EPYC).", "r²SCAN+rVV10 single points for the adatom's vibrations in the DFT code, 6 runs (81 atoms): 30 to 36 s each on one H100.", "PBEsol relaxation of a bulk metal in the DFT code (1 atoms): 8 s on 8 vCPUs (AMD EPYC).", "PBEsol relaxation of a clean slab, 2 runs (80 atoms): 46 to 311 s each on 16 vCPUs (AMD EPYC).", "PBEsol single point of a clean slab, with the search for lower states, in the DFT code (80 atoms): 323 s on 16 vCPUs (AMD EPYC).", "PBEsol states of a free atom in the DFT code (1 atoms): 9 s on 8 vCPUs (AMD EPYC).", "PBEsol points that settle a minimum, and its search for lower states, in the DFT code, 3 runs (81 atoms): 33 to 37 s each on one H100.", "PBEsol points that settle a saddle, and its search for lower states, in the DFT code, 3 runs (81 atoms): 41 to 43 s each on one H100.", "RPBE relaxation of a bulk metal in the DFT code (1 atoms): 9 s on 8 vCPUs (AMD EPYC).", "RPBE relaxation of a clean slab, 2 runs (80 atoms): 50 to 303 s each on 16 vCPUs (AMD EPYC).", "RPBE single point of a clean slab, with the search for lower states, in the DFT code (80 atoms): 371 s on 16 vCPUs (AMD EPYC).", "RPBE states of a free atom in the DFT code (1 atoms): 10 s on 8 vCPUs (AMD EPYC).", "RPBE points that settle a minimum, and its search for lower states, in the DFT code, 3 runs (81 atoms): 36 to 40 s each on one H100.", "RPBE points that settle a saddle, and its search for lower states, in the DFT code, 3 runs (81 atoms): 36 to 42 s each on one H100."]}